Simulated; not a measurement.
{"formula": "La7CoPt4", "space_group": "Cm", "property": "electric field gradients and quadrupole couplings", "method": {"name": "r²SCAN", "program": "dft", "known_error": "These runs use's own PAW data, which differ from the ground state's."}, "notes": ["The gradients are for atoms at rest. Vzz is the tensor's principal value of largest size. A coupling is the size of eQVzz/h, for the isotope's tabulated quadrupole moment Q (Stone, IAEA, INDC(NDS)-0833, 2021). A site's number counts its element's sites in the structure's order.", "Spin–orbit coupling is left out, which can move the gradients at and beside Pt. In our tests it moved some heavy elements' by next to nothing, and Bi's in Bi₂Se₃ by over half.", "The remaining notes are on the crystal's structure and ground state.", "r²SCAN puts the magnetic metals Cr, Fe and Co too low in energy beside many of their compounds, so one that has been made can seem unstable, most of all where that element is among its competing phases."], "values": {"sites": {"La1": {"Vzz_1e21_V_per_m2": 5.01, "asymmetry": 0.0, "isotope": "139La", "quadrupole_coupling_size_MHz": 25.0, "highest_NQR_line_MHz": 5.35}, "La2": {"Vzz_1e21_V_per_m2": 6.79, "asymmetry": 0.2, "isotope": "139La", "quadrupole_coupling_size_MHz": 33.8, "highest_NQR_line_MHz": 7.22}, "La3": {"Vzz_1e21_V_per_m2": 6.02, "asymmetry": 0.07, "isotope": "139La", "quadrupole_coupling_size_MHz": 30.0, "highest_NQR_line_MHz": 6.42}, "La4": {"Vzz_1e21_V_per_m2": 6.01, "asymmetry": 0.27, "isotope": "139La", "quadrupole_coupling_size_MHz": 29.9, "highest_NQR_line_MHz": 6.37}, "La5": {"Vzz_1e21_V_per_m2": 8.73, "asymmetry": 0.08, "isotope": "139La", "quadrupole_coupling_size_MHz": 43.5, "highest_NQR_line_MHz": 9.31}, "La6": {"Vzz_1e21_V_per_m2": -4.8, "asymmetry": 0.53, "isotope": "139La", "quadrupole_coupling_size_MHz": 23.9, "highest_NQR_line_MHz": 4.98}, "La7": {"Vzz_1e21_V_per_m2": -3.73, "asymmetry": 0.0, "isotope": "139La", "quadrupole_coupling_size_MHz": 18.6, "highest_NQR_line_MHz": 3.98}, "Co": {"Vzz_1e21_V_per_m2": -0.91, "asymmetry": 0.01, "isotope": "59Co", "quadrupole_coupling_size_MHz": 9.28, "highest_NQR_line_MHz": 1.99}, "Pt1": {"Vzz_1e21_V_per_m2": -25.8, "asymmetry": 0.07, "Vzz_axis": "at 88° to its shortest bond (to La)"}, "Pt2": {"Vzz_1e21_V_per_m2": -24.9, "asymmetry": 0.13, "Vzz_axis": "along c (towards a neighbouring La)"}, "Pt3": {"Vzz_1e21_V_per_m2": -9.58, "asymmetry": 0.11, "Vzz_axis": "towards a neighbouring La"}, "Pt4": {"Vzz_1e21_V_per_m2": 3.86, "asymmetry": 0.08, "Vzz_axis": "towards a neighbouring La"}}}, "structure": {"cell": {"a": 13.845, "b": 4.106, "c": 12.607, "beta": 105.44}, "sites": [["La", "2a", 0, 0, 0], ["La", "2a", 0.0696, 0, 0.3086], ["La", "2a", 0.2239, 0, 0.8721], ["La", "2a", 0.3819, 0, 0.4147], ["La", "2a", 0.4733, 0, 0.7301], ["La", "2a", 0.687, 0, 0.5814], ["La", "2a", 0.7655, 0, 0.1395], ["Co", "2a", 0.6175, 0, 0.9359], ["Pt", "2a", 0.0313, 0, 0.5452], ["Pt", "2a", 0.4232, 0, 0.1761], ["Pt", "2a", 0.7258, 0, 0.361], ["Pt", "2a", 0.8438, 0, 0.7917]], "relaxed_in": "r²SCAN", "starting_structure": "a calculated one from the Alexandria database"}, "ground_state": {"method": "r²SCAN", "program": "dft", "energy_above_hull_meV_per_atom": 57, "magnetic_order": "none"}, "notes_on_the_results": {"notes": ["By Löwdin's projections in the DFT code, Pt1's d orbitals hold 9.00 electrons, and dxy + dx²−y² − (dxz + dyz)/2 − dz² is −0.03, with z along the axis of Vzz; Pt2's d orbitals hold 9.02 electrons, and dxy + dx²−y² − (dxz + dyz)/2 − dz² is −0.03, with z along the axis of Vzz; Pt3's d orbitals hold 8.97 electrons, and dxy + dx²−y² − (dxz + dyz)/2 − dz² is +0.02, with z along the axis of Vzz. These counts move charge from anions to cations, so they compare only between sites with like neighbours, and to about 0.03 electron. A positive imbalance makes Vzz more positive, but uneven p orbitals, which aren't counted, often outweigh it.", "The gradient at Pt1, Pt2, Pt3 and Pt4 is what is left of large parts that cancel.", "At La1, La2, La3, La4, La5, La6, La7 and Co, a coarser mesh of k-points may change the gradient by up to a quarter, or by 0.04 × 10²¹ V/m² where it is small.", "We haven't compared a gradient at Pt1, Pt2, Pt3 and Pt4 with measurement, so the known error doesn't cover it."]}, "run_times": {"this_property": ["r²SCAN single point with electric field gradients (12 atoms, 576 k-points): 32 s on 16 vCPUs (AMD EPYC).", "r²SCAN single point with electric field gradients on a coarser k-mesh as a check (12 atoms, 288 k-points): 3.6 min on 4 vCPUs (Intel Xeon).", "r²SCAN single point (12 atoms, 288 k-points): 58 s on 16 vCPUs (AMD EPYC).", "Together these used 38 vCPU-minutes."]}}